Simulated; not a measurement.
{"title": "Diffusion of Ni through Rh, by vacancies", "series": ["Guests in Rh, on the host's site", "Ni in elemental metals, on the host's site"], "method": "Plane-wave PAW DFT in our DFT code, in a neutral periodic cell of the ideal crystal, of fixed size, at 0 K, with no zero-point energy or spin–orbit coupling. The learned potential PET-OMat-S 1.0 proposed starting structures, and gives none of the values. r²SCAN relaxed them with quicker settings: a 2×2×2 k-mesh, a smearing of 0.2 eV, coarser grids, larger cores for a host's late metals, and plane waves that fade out around 390 eV. r²SCAN's energies are single points at those structures, on a 6×6×6 mesh (interpolated from a coarser one) with that cutoff at 510 eV and a search for lower electronic and magnetic states, and are extrapolated from a smearing of 0.1 eV to none. PBEsol, RPBE and optB86b-vdW gave single points on the coarse mesh, with spin only where r²SCAN has moments and with those structures stretched to each one's own lattice, and take r²SCAN's correction for the mesh.", "search": "The potential found 4 forms and tried 22 paths between them. r²SCAN then made 5 relaxations, screened the saddles that could matter by single points, and made 3 climbing-image elastic bands, from bent starts. No saddle's vibrations were calculated. The search allows one vacancy, within 4.9 Å of the guest, and at most one host atom on a wrong site, so it leaves out clusters of vacancies. This is diffusion through the perfect lattice, while in a real film grain boundaries are often much faster.", "definitions": "The migration barrier is the highest saddle of the lowest path found on which the guest can travel without end, over the defect's lowest form. The pair has to travel as a whole, so the vacancy must also get round the guest, or leave it and come back. A binding energy is positive where the two attract. The activation energies are the highest saddle over the lone guest on its site, with and without the cost of making the vacancy, and hold at low temperature while few guests are paired. But where a vacancy costs less than the binding energy, most guests on these sites are paired in equilibrium, so the one with equilibrium vacancies counts from the pair, and equals the migration barrier. Clusters aren't allowed for. A guest that prefers another sort of site has to pay that difference too. A removed host atom joins the host. A relaxation volume is by how much the defect would swell a free crystal, and directions are on the conventional cell's three axes.", "known_errors": "Against measurements, the main method's activation energies were 7% off on average (0.23 eV, and at worst 32% too low, for Pt in Pt) for self-diffusion in 9 metals, and 6% off on average (0.22 eV, and at worst 17% too high, for Al in Zr) for 14 solutes in Ni, W, Ti and Zr. Differences between guests in one host were off by 0.28 eV, which is 74% of their mean size, and 10 of the 11 over 0.3 eV had the right sign. That misses our mark for the differences. The barrier wasn't checked apart from the other terms. In tests, a final mesh 1.6 times as dense moved 9 barriers by 0.01 eV on average (0.4% of their size, and 0.03 eV at most), and 21 vacancies' formation energies by 0.03 eV on average (1.4% of their size, and 0.13 eV at most). Cells of twice the size moved 14 barriers by 0.09 eV on average (3.0% of their size, and 0.39 eV at most), and 12 vacancies' formation energies by 0.07 eV on average (2.3% of their size, and 0.29 eV at most). VASP in our DFT code's place moved 7 barriers by 0.01 eV on average (0.3% of their size, and 0.02 eV at most), and 4 vacancies' formation energies by 0.01 eV on average (0.3% of their size, and 0.02 eV at most). The search can miss a lower path or form. Of 53 routes that a test searched again, twice as hard and with other potentials, 4 ended with a saddle or a resting form over 0.1 eV lower, and 2 with one that much higher, by up to 23% of the barrier. Binding energies are less sure in proportion. The denser mesh moved 7 of them by 0.03 eV on average (9% of their size, and 0.06 eV at most), and the larger cells moved 10 by 0.04 eV (10%, and 0.14 eV at most).", "host": {"name": "Rh", "structure": "face-centred cubic", "space_group": "Fm-3m (225)", "r²SCAN lattice constants, Å": [3.801, 3.801, 3.801], "r²SCAN bulk modulus, GPa": 280, "supercell": "108 sites, at least 11.4 Å from their images"}, "values": {"migration barrier, eV": {"r²SCAN": 1.63, "PBEsol": 1.81, "RPBE": 1.51, "optB86b-vdW": 1.63}, "vacancy's formation energy, eV": {"r²SCAN": 1.84, "PBEsol": 2.17, "RPBE": 1.75, "optB86b-vdW": 2.04}, "activation energy with equilibrium vacancies, eV": {"r²SCAN": 3.46, "PBEsol": 3.92, "RPBE": 3.21, "optB86b-vdW": 3.63}, "binding energy of the lowest pair, eV": {"r²SCAN": 0.01, "PBEsol": 0.05, "RPBE": 0.05, "optB86b-vdW": 0.05}, "activation energy at a fixed concentration of vacancies, eV": {"r²SCAN": 1.62, "PBEsol": 1.75, "RPBE": 1.46, "optB86b-vdW": 1.59}, "r²SCAN binding energy of a pair 4.66 Å apart, eV": 0.01, "the path's highest hop that moves the guest": {"in which": "the guest moves 2.62 Å", "its top over the lowest pair, eV": {"r²SCAN": 1.16, "PBEsol": 1.33, "RPBE": 1.1, "optB86b-vdW": 1.2}}, "directions": "That barrier is for travel in all three dimensions.", "agreement": "r²SCAN, PBEsol, RPBE and optB86b-vdW put the migration barrier from 1.51 to 1.81 eV, a spread of 18% of r²SCAN's value."}, "rates": {"about": "Each is log₁₀ of a rate in s⁻¹, as ν exp(−E/kT) with that functional's energy. ν is 3.2 THz, the frequency in a sine-shaped well of the limiting hop's r²SCAN height, length and mass. That leaves out the entropy and the number of equivalent hops, which can add two or more decades, and an error of 0.1 eV is 0.75 decades at 400 °C.", "one pair's passages over the highest saddle": {"100 °C": {"r²SCAN": -9.5, "PBEsol": -11.9, "RPBE": -7.9, "optB86b-vdW": -9.6}, "400 °C": {"r²SCAN": 0.3, "PBEsol": -1.0, "RPBE": 1.2, "optB86b-vdW": 0.3}, "800 °C": {"r²SCAN": 4.9, "PBEsol": 4.0, "RPBE": 5.4, "optB86b-vdW": 4.8}}, "one guest atom's, with equilibrium vacancies": {"100 °C": {"r²SCAN": -34.2, "PBEsol": -40.5, "RPBE": -30.9, "optB86b-vdW": -36.5}, "400 °C": {"r²SCAN": -13.4, "PBEsol": -16.9, "RPBE": -11.6, "optB86b-vdW": -14.7}, "800 °C": {"r²SCAN": -3.7, "PBEsol": -5.9, "RPBE": -2.6, "optB86b-vdW": -4.5}}}, "the lowest form, in r²SCAN": {"form": "The guest is on a site of Rh, 0.0 Å from its centre. Empty site: Rh (4.7 Å from the guest).", "guest's nearest atoms' distances, Å": {"Rh": [2.66, 2.66, 2.67, 2.67, 2.67, 2.67, 2.67, 2.67, 2.67, 2.67, 2.69, 2.69]}, "guest's Bader charge, e": 0.26, "guest's Bader volume, Å³": 10.6, "guest's moment, μB": 0.83, "relaxation volume, Å³": -7.3, "atoms around the guest (x y z from it, Å)": "Rh 1.88 -0.01 -1.89; Rh -1.89 -0.01 1.88; Rh -1.89 -0.01 -1.89; Rh 0.00 -1.89 1.88; Rh 1.88 -1.89 0.00; Rh 1.89 0.00 1.89; Rh 0.00 1.89 -1.89; Rh -1.89 1.89 0.00; Rh 1.89 1.89 0.00; Rh 0.00 1.89 1.89; Rh -0.03 -1.92 -1.88; Rh -1.88 -1.92 -0.03"}, "the highest saddle, in r²SCAN": {"on a hop in which": "an atom of Rh moves 2.59 Å", "that atom's nearest atoms' distances, Å": {"Ni": [2.38], "Rh": [2.44, 2.47, 2.54, 2.79, 2.79, 3.05, 3.05]}, "guest's nearest atoms' distances, Å": {"Rh": [2.38, 2.52, 2.52, 2.58, 2.62, 2.62, 2.66, 2.66, 2.7, 2.7, 2.86]}, "guest's Bader charge, e": 0.21, "guest's Bader volume, Å³": 10.4, "guest's moment, μB": 0.77, "relaxation volume, Å³": -4.9, "atoms around the guest (x y z from it, Å)": "Rh -1.97 -0.94 -0.94; Rh 1.73 1.84 -0.07; Rh 1.73 -0.07 1.84; Rh -0.17 1.82 1.82; Rh 1.71 -0.07 -1.98; Rh 1.71 -1.98 -0.07; Rh -0.20 1.78 -1.97; Rh -0.20 -1.97 1.78; Rh -2.07 1.73 -0.13; Rh -2.07 -0.13 1.73; Rh -0.08 -2.02 -2.02"}, "path": {"about": "Energies here are r²SCAN's with the quicker settings, over form A, which is the lowest with the final ones. These hops can be repeated without end, and each round advances the guest by 1.34 Å along [0 1 1] on average.", "forms": {"A": {"energy, eV": 0.0, "form": "The guest is on a site of Rh, 0.0 Å from its centre. Empty site: Rh (4.7 Å from the guest)."}, "B": {"energy, eV": 0.05, "form": "The guest is on a site of Rh, 0.04 Å from its centre. Empty site: Rh (2.7 Å from the guest)."}}, "hops": [{"from": "B", "to": "B", "in which": "an atom of Rh moves 2.59 Å", "top, eV": 1.51}, {"from": "B", "to": "B", "in which": "the guest moves 2.62 Å", "top, eV": 1.12}]}, "run_times": ["r²SCAN relaxation of the perfect supercell, in our DFT code (108 atoms): 53 s on 16 vCPUs (AMD EPYC).", "r²SCAN single points at the full cutoff, on the fine mesh with a search for lower electronic states, and on the coarse mesh, in our DFT code, 7 runs (107 to 108 atoms): 780 to 1,474 s each on 16 vCPUs (AMD EPYC).", "single points in PBEsol, RPBE, optB86b-vdW, in our DFT code, 4 runs (107 to 108 atoms): 187 to 10,360 s each on 8 vCPUs (AMD EPYC).", "relaxations of a reference crystal or molecule in each functional, in our DFT code, 4 runs (1 atoms): 7 to 18 s each on 8 vCPUs (AMD EPYC).", "a search for forms and paths with the learned potential PET-OMat-S 1.0, which only proposes structures (107 atoms): 142 s on 8 vCPUs (Intel Xeon).", "a stretch of the search for the lowest path, which is many r²SCAN relaxations and elastic bands, in our DFT code, 2 runs (107 atoms): 766 to 3,432 s each on 16 vCPUs (AMD EPYC).", "a search for single sites' forms with the learned potential PET-OMat-S 1.0, which only proposes structures, 2 runs (107 to 108 atoms): 41 to 76 s each on 4 vCPUs (AMD EPYC, Intel Xeon).", "r²SCAN relaxations of one site, in our DFT code, 2 runs (107 to 108 atoms): 56 to 240 s each on 8 vCPUs (AMD EPYC)."]}